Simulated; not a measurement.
{"formula": "Ca2CdN2", "space_group": "I4/mmm", "property": "orbital make-up of the electronic states", "method": {"name": "r²SCAN, with Löwdin's projections of the states", "program": "our DFT code", "known_error": "In our tests on 61 crystals, our DFT code and VASP agreed within 0.05 eV on a centre and 1 point on a share nine times in ten, but another choice of orbitals often changes a share by 10 to 60% of itself, and typically moves a centre by 0.1 eV, or by 0.3 for an early metal's d and 0.7 for a metal's p."}, "notes": ["Our DFT code projects the states on free atoms' orbitals, made orthogonal by Löwdin's method, and our own script averages over energy, so counts and shares are approximate.", "A shell's centre is the mean energy of the middle 80% of its filled states, over all its element's atoms, and its marks are the means around their 10% and 90% points. Its count includes its share of the bonds, so a formally empty shell has one too.", "What a shell has below the lowest energy that is counted, as in the 2s bands of N, O and F, is left out, so its count can be short.", "In our tests against measurement (in arXiv:1505.05245 and arXiv:2007.11150), r²SCAN put the d states of Zn and Cd 1.6 to 3.2 eV too high.", "Energies are from the valence-band top, and states are counted down to −12 eV, or −17 for Cd 4d. A shell may have gaps between its marks, so its centre is a mean and needn't be a level. Weight in a distant band can pull a mark far out, and the centre too.", "The shares of the highest filled and the lowest empty state are means over any states that are degenerate with them. Those within 0.3 eV can differ, since a flatter band nearby can outweigh that state.", "The empty d shell of Ca is projected on for the shares, and not for the counts.", "The d shell of Ca is wide enough to take in part of the neighbours' states, so its weight in the filled states can be too high."], "caution": "Some of these results are doubtful; see the notes after them.", "structure": {"cell": {"a": 3.571, "c": 13.432}, "sites": [["Ca", "4e", 0, 0, 0.3305], ["Cd", "2a", 0, 0, 0], ["N", "4e", 0, 0, 0.1528]], "relaxed_in": "r²SCAN", "starting_structure": "a calculated one from the Materials Project"}, "values": {"filled_shells": {"Cd 4d": {"electrons_per_atom": 9.9, "centre_eV": -8.96, "lower_mark_eV": -9.3, "upper_mark_eV": -8.5}, "N 2p": {"electrons_per_atom": 4.7, "centre_eV": -1.66, "lower_mark_eV": -3.3, "upper_mark_eV": -0.7}}, "shares_within_0.3_eV_of_the_valence_band_top_percent": {"N 2p": 89, "Ca 3d": 6, "Cd 4d": 2, "the rest": 3}, "shares_within_0.3_eV_of_the_conduction_band_bottom_percent": {"Ca 3d": 38, "N 2p": 15, "the rest": 47}, "shares_of_the_highest_filled_state_percent": {"N 2p": 92, "Ca 3d": 4, "Cd 4d": 2, "the rest": 2}, "shares_of_the_lowest_empty_state_percent": {"Ca 3d": 37, "N 2p": 13, "the rest": 49}}, "ground_state": {"method": "r²SCAN", "program": "our DFT code", "energy_above_hull_meV_per_atom": 4, "magnetic_order": "none"}, "notes_on_the_results": {"notes": ["The rest of the states lies in shells that aren't named, such as most elements' outer s, or in no orbital, as between the atoms. At the conduction-band bottom it is so large that the named shells are a poor description. Most metals' empty p shells aren't projected on, so their neighbours' counts and shares take in part of that weight.", "The remaining notes are on the crystal's structure and ground state.", "In r²SCAN, a gap as narrow as this crystal's is often half the real one, or less."]}, "run_times": {"this_property": ["Our DFT code, r²SCAN single point with density of states, 2 runs (5 atoms, 9×9×9 k-mesh, 16×16×16 k-mesh for the density of states): 16 s each on 4 vCPUs (AMD EPYC).", "Of these, the runs added for the analysis of the shells (methods run: r²SCAN) used 64 vCPU-seconds.", "Of these, the runs added for the analysis of the band edges (methods run: r²SCAN) used 64 vCPU-seconds.", "A calculation may also rest on runs that weren't added for it."]}}